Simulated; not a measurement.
{"formula": "MgSnO3", "space_group": "R-3", "property": "point defect", "of": {"defect": "Mn on Sn's site"}, "method": {"name": "HSE06 supercell at one k-point, with the atoms held where r²SCAN left them after a search in PBEsol, and corrected for its size", "program": "VASP 6.6.1, with our DFT code for the band gap and the permittivities, and pydefect 0.10.1 for the correction", "known_error": "Twelve levels of V to Ni in five semiconductors, none an oxide or halide, lay 0.2 eV too near the valence band on average and up to 0.75."}, "notes": ["Charges from +3 to −3 were calculated, in a supercell of 80 atoms whose images lie 10.5 Å apart. There, at one mean-value k-point, away from Γ, VASP relaxed 39 defect structures with PBEsol, and then, with r²SCAN, the best at each charge that the defect held. A relaxation stops, often at its first step in the second functional, once it is predicted to gain under 4 meV more in the first or 8 meV in the second, and that gain is counted. One that runs out of steps may have up to 50 meV left. The size correction (after Kumagai and Oba) uses a static permittivity of 9.7 to 10.4 by axis.", "VASP then ran HSE06 on seven of the defect's structures and on the perfect cell, with the atoms held. Those are the states that were stable in r²SCAN or might become so, with any other spin that lay lowest in PBEsol but that neither of the two could hold, and the hybrid hasn't tested any other charge. The valence-band top is the perfect cell's highest level, moved by r²SCAN's step from its k-point to the true top, and the gap of 4.5 eV is HSE06's by our DFT code. These values leave out spin–orbit coupling, which hardly changes the ground state's gap.", "Where Mn has a partly filled d or f shell, its levels are less sure, since its structures and spins come from semilocal functionals, and a hybrid too can misplace such a shell.", "Only the nearest neighbours are listed, so longer bonds may be left out.", "The remaining notes are on the crystal's structure and ground state.", "The gap in r²SCAN is typically 20 to 30% too narrow, by our tests."], "caution": "Some of these results are doubtful; see the notes after them.", "values": {"host_band_gap_eV": 4.51, "stable_charges": [1, 0, -1, -2], "transition_levels": [{"charges": "+1/0", "above_valence_band_eV": 0.35, "below_conduction_band_eV": 4.16}, {"charges": "0/-1", "above_valence_band_eV": 3.16, "below_conduction_band_eV": 1.35}, {"charges": "-1/-2", "above_valence_band_eV": 4.14, "below_conduction_band_eV": 0.38}]}, "structure": {"cell": {"a": 5.265, "c": 14.102}, "sites": [["Mg", "6c", 0, 0, 0.1435], ["Sn", "6c", 0, 0, 0.3523], ["O", "18f", 0.0056, 0.3031, 0.2512]], "relaxed_in": "r²SCAN", "starting_structure": "a calculated one from the Materials Project"}, "ground_state": {"method": "r²SCAN", "program": "our DFT code", "energy_above_hull_meV_per_atom": 9, "magnetic_order": "none"}, "notes_on_the_results": {"notes": ["As the Fermi level rises through the gap, the defect's charge goes from +1 to 0, then −1, then −2. (+1/0) lies 0.35 eV above the valence-band top and 4.16 eV below the conduction-band bottom. (0/−1) lies 3.16 eV above the valence-band top and 1.35 eV below the conduction-band bottom. (−1/−2) lies 4.14 eV above the valence-band top and 0.38 eV below the conduction-band bottom.", "Counting from the valence-band top, the study from r²SCAN's energies, in the same gap, has (+2/+1) at 0.36 eV; (+1/0) at 0.91 eV; (0/−1) at 3.79 eV.", "At a charge of +1, with two unpaired electrons and 77% of the atoms' spin on one Mn, it has 6 O at 1.81 to 2.00 Å, where Sn had 6 O at 2.03 to 2.13 Å. At a charge of 0, with three unpaired electrons and 95% of the atoms' spin on one Mn, it has 6 O at 1.90 to 1.98 Å, where Sn had 6 O at 2.03 to 2.13 Å. At a charge of −1, with four unpaired electrons and 95% of the atoms' spin on one Mn, it has 6 O at 1.92 to 2.20 Å, where Sn had 6 O at 2.03 to 2.13 Å. At a charge of −2, with five unpaired electrons and 96% of the atoms' spin on one Mn, it has 6 O at 2.08 to 2.34 Å, where Sn had 6 O at 2.03 to 2.13 Å.", "In HSE06 some of the charge is in a band at a charge of −3, so that state is left out.", "At a charge of +2, HSE06 leaves a force of 2.5 eV/Å, net of any in the perfect cell, on an atom of a localised state that misses being stable by 0.11 eV, so that state might gain up to some tenths of an eV by relaxing.", "HSE06 often makes so wide a gap too narrow, by a few tenths of an eV or, in the widest, by over 2 eV, so levels may lie further from one edge or both than is given, and one just inside the true gap may be missed."]}, "run_times": {"this_property": ["Our DFT code, r²SCAN single point (10 atoms, 98 k-points): 7 s on 4 vCPUs (Intel Xeon Platinum 8259CL).", "Our DFT code, HSE06 single point with band energies (10 atoms, 4×4×4 k-mesh, bands at 2 k-points): 11 s on 16 vCPUs (AMD EPYC).", "Our DFT code, r²SCAN single point with band energies (10 atoms, 196 k-points, bands at 4 k-points): 7 s on 4 vCPUs (Intel Xeon Platinum 8488C).", "Our DFT code, r²SCAN DFPT Γ-point phonons, permittivity and Born charges with their ground state (10 atoms, 98 k-points, further k-points of its own for the field's response): 9 s on 16 vCPUs (AMD EPYC).", "pydefect, finite-size charge corrections, 47 runs: 1 to 3 s each on 4 vCPUs (AMD EPYC), summing to 1.7 min.", "Its runs, timed or not, include those on the perfect crystal, and the semilocal search for the defect's structures."]}}